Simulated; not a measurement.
{"formula": "HfOsP", "space_group": "P-62m", "property": "orbital make-up of the electronic states", "method": {"name": "r²SCAN, with Löwdin's projections of the states", "program": "our DFT code", "known_error": "In our tests on 61 crystals, our DFT code and VASP agreed within 0.05 eV on a centre and 1 point on a share nine times in ten, but another choice of orbitals often changes a share by 10 to 60% of itself, and typically moves a centre by 0.1 eV, or by 0.3 for an early metal's d and 0.7 for a metal's p."}, "notes": ["Our DFT code projects the states on free atoms' orbitals, made orthogonal by Löwdin's method, and our own script averages over energy, so counts and shares are approximate.", "A shell's centre is the mean energy of the middle 80% of its filled states, over all its element's atoms, and its marks are the means around their 10% and 90% points. Its count includes its share of the bonds, so a formally empty shell has one too.", "Energies are from the Fermi level, and states are counted down to −12 eV, or −17 for Hf 5d and P 3p. A shell may have gaps between its marks, so its centre is a mean and needn't be a level. Weight in a distant band can pull a mark far out, and the centre too.", "Densities of states are of both spins, and are converged to about 5%, except beside narrow peaks and in dips. Those at the Fermi level are averaged over about 0.1 eV, so beside a steep edge they take in its tail.", "The rest of the states lies in shells that aren't named, such as most elements' outer s, or in no orbital, as between the atoms. Most metals' empty p shells aren't projected on, so their neighbours' counts and shares take in part of that weight.", "These states are calculated without spin–orbit coupling, which would split Hf 5d and Os 5d.", "The remaining notes are on the crystal's structure and ground state.", "A real form can lie above another if it is made at high pressure or temperature. DFT can also misrank two forms, as r²SCAN puts rutile above anatase, and hcp Co above bcc."], "caution": "The crystal's structure or ground state is in some doubt; see the notes after the results.", "structure": {"cell": {"a": 6.382, "c": 3.835}, "sites": [["Hf", "3f", 0.417, 0, 0], ["Os", "3g", 0.7517, 0, 0.5], ["P", "1a", 0, 0, 0], ["P", "2d", "1/3", "2/3", 0.5]], "relaxed_in": "r²SCAN", "starting_structure": "a calculated one from the Materials Project"}, "values": {"filled_shells": {"Hf 5d": {"electrons_per_atom": 3.2, "centre_eV": -3.58, "lower_mark_eV": -9.0, "upper_mark_eV": -0.7}, "Os 5d": {"electrons_per_atom": 7.0, "centre_eV": -3.26, "lower_mark_eV": -6.4, "upper_mark_eV": -1.1}, "P 3p": {"electrons_per_atom": 3.5, "centre_eV": -5.73, "lower_mark_eV": -7.8, "upper_mark_eV": -2.4}}, "states_at_the_fermi_level_per_eV_per_atom": 0.62, "mean_states_per_eV_per_atom_in_ranges_from_the_fermi_level": {"−1.5 to 0 eV": 0.47, "−0.3 to 0 eV": 0.55, "0 to 0.3 eV": 0.42, "0 to 1.5 eV": 0.48}, "shares_at_the_fermi_level_percent": {"Hf 5d": 41, "Os 5d": 39, "P 3p": 10, "the rest": 10}, "states_at_the_fermi_level_per_eV_per_atom_of_its_element": {"Hf 5d": 0.76, "Os 5d": 0.72, "P 3p": 0.18}}, "ground_state": {"method": "r²SCAN", "program": "our DFT code", "energy_above_hull_meV_per_atom": 15, "magnetic_order": "none"}, "notes_on_the_results": {"notes": ["Within 1.5 eV of the Fermi level the density of states, per eV and atom and averaged over about 0.1 eV, is highest (0.90) at +1.35 eV. Within 1.5 eV of the Fermi level it is lowest (0.13) at +0.50 eV.", "The remaining notes are on the crystal's structure and ground state.", "The crystal lies 15 meV per atom above another structure of this formula, one built by analogy with a form of ZrOsP, in space group Pnma."]}, "run_times": {"this_property": ["Our DFT code, r²SCAN single point with density of states (9 atoms, 441 k-points, 2,448-point k-mesh for the density of states): 30 s on 16 vCPUs (AMD EPYC)."]}}